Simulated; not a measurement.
{"formula": "NaTlAc2Te4", "space_group": "P2/m", "property": "Bader charges", "method": {"name": "r²SCAN+rVV10, with Bader's analysis of the density", "program": "our DFT code", "known_error": "In our tests on over 100 crystals, our DFT code's and VASP's mean charges of an element differed by 0.01 e in the median, and by about 0.3 e at most, in perchlorates, where our DFT code's match a calculation with all the electrons."}, "notes": ["Sites are numbered by element in the order of the structure's list, and are given only where an element's atoms differ by 0.05 e or more.", "A Bader charge is not an oxidation state: in a salt it's usually smaller, and in an alloy it also counts how the atoms share the space.", "Our own script averages the atoms' charges, and gives any maximum of the density on a bond between two like atoms of a non-metal or metalloid to those atoms.", "The values leave out spin–orbit coupling.", "The remaining notes are on the crystal's structure and ground state.", "The gap in r²SCAN+rVV10 is typically 20 to 30% too narrow, by our tests."], "values": {"mean_charges_e": {"Na": 0.87, "Tl": 0.46, "Ac": 1.91, "Te": -1.28}, "charges_of_unlike_sites_e": {"Te1": -1.25, "Te2": -1.32}, "mean_basin_volumes_Å3": {"Na": 11.4, "Tl": 31.9, "Ac": 27.7, "Te": 52.0}}, "structure": {"cell": {"a": 8.284, "b": 4.775, "c": 8.227, "beta": 109.61}, "sites": [["Na", "1a", 0, 0, 0], ["Tl", "1e", 0.5, 0.5, 0], ["Ac", "1f", 0, 0.5, 0.5], ["Ac", "1g", 0.5, 0, 0.5], ["Te", "2m", 0.2438, 0, 0.7395], ["Te", "2n", 0.2492, 0.5, 0.257]], "relaxed_in": "r²SCAN+rVV10", "starting_structure": "a calculated one from the Alexandria database"}, "ground_state": {"method": "r²SCAN+rVV10", "program": "our DFT code", "energy_above_hull_meV_per_atom": 21, "magnetic_order": "none"}, "run_times": {"this_property": ["Our DFT code, r²SCAN+rVV10 single point with Bader charges (8 atoms, 120 k-points): 69 s on 4 vCPUs (Intel Xeon)."]}}